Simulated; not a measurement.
{"formula": "NaLiS", "space_group": "P4/nmm", "property": "phonon spectrum", "method": {"name": "harmonic phonons by finite displacements in r²SCAN", "program": "The DFT code for the forces and phonopy 4.13 for the interpolation, with our own scripts for the force constants and sums", "known_error": "In our tests of r²SCAN on insulators without moments, the highest optical frequency at Γ, without any longitudinal shift, was typically 1.3% from the measured one (91 crystals) and the entropy at 298 K 1.2% (62), with nine in ten within about 6 and 4%, but one soft polar mode was 30% too low."}, "notes": ["The force constants are from frozen waves at 15 distinct wavevectors, on a superlattice that is at least 20 Å across.", "The LO–TO splitting is from Born charges and ε∞ found by perturbation theory with r²SCAN.", "The optical frequencies at Γ are without the shift of the longitudinal modes.", "The sums over the modes are given whether or not the crystal survives to each temperature, and leave out anharmonicity and thermal expansion.", "An instability between the calculated wavevectors could be missed, as could a weak one to a uniform strain.", "The Debye temperature is that of a Debye spectrum with the same mean frequency, and can lie far from the usual one, which rests on the sound waves.", "The dispersion's lines are in the reciprocal axes of the conventional cell, and run from Γ up to the wave that doubles the primitive cell. A point with * is interpolated, which is least sure for the lowest branches, and can make a real mode imaginary. At ζ = 0 the longitudinal modes have their shift for that direction.", "The remaining notes are on the crystal's structure and ground state.", "The gap in r²SCAN is typically 20 to 30% too narrow, by our tests."], "structure": {"origin_choice": 2, "cell": {"a": 4.011, "c": 6.495}, "sites": [["Na", "2c", 0.25, 0.25, 0.3509], ["Li", "2a", 0.75, 0.25, 0], ["S", "2c", 0.25, 0.25, 0.783]], "relaxed_in": "r²SCAN", "starting_structure": "a calculated one from the Materials Project"}, "values": {"has_imaginary_modes": false, "highest_frequency_cm-1": 483, "optical_frequencies_at_gamma_cm-1": [140, 140, 142, 142, 189, 189, 191, 197, 247, 337, 341, 341, 417, 417, 450], "highest_longitudinal_frequency_at_gamma_cm-1": 482, "frequencies_at_zone_boundary_cm-1": {"Z": [74, 74, 102, 102, 136, 153, 160, 160, 186, 186, 201, 294, 337, 341, 341, 417, 417, 483], "M": [108, 108, 164, 164, 172, 172, 193, 193, 199, 199, 240, 240, 303, 303, 354, 354, 474, 474], "A": [119, 119, 132, 132, 159, 159, 206, 206, 225, 225, 235, 235, 303, 303, 354, 354, 471, 471], "R": [122, 122, 126, 126, 139, 139, 148, 148, 213, 213, 252, 252, 365, 365, 380, 380, 420, 420], "X": [122, 122, 141, 141, 152, 152, 164, 164, 193, 193, 242, 242, 366, 366, 380, 380, 418, 418]}, "dispersion_cm-1": {"(ζ, 0, 0)": {"ζ = 0": [0, 0, 0, 140, 140, 142, 185, 189, 189, 191, 197, 247, 337, 341, 417, 417, 423, 450], "ζ = 1/8*": [34, 39, 65, 140, 142, 142, 176, 186, 198, 200, 200, 244, 338, 344, 412, 415, 422, 445], "ζ = 1/4": [68, 82, 119, 138, 144, 144, 166, 177, 198, 204, 223, 239, 342, 352, 400, 406, 421, 432], "ζ = 3/8*": [99, 122, 134, 141, 146, 148, 163, 176, 191, 197, 239, 239, 351, 365, 383, 394, 419, 422], "ζ = 1/2": [122, 122, 141, 141, 152, 152, 164, 164, 193, 193, 242, 242, 366, 366, 380, 380, 418, 418]}, "(ζ, ζ, 0)": {"ζ = 0": [0, 0, 0, 140, 140, 142, 185, 189, 189, 191, 197, 247, 337, 341, 417, 417, 423, 450], "ζ = 1/8*": [54, 62, 81, 136, 143, 146, 174, 197, 197, 199, 206, 242, 334, 343, 403, 413, 427, 444], "ζ = 1/4": [99, 104, 126, 140, 155, 159, 170, 194, 211, 212, 217, 235, 325, 345, 365, 389, 444, 449], "ζ = 3/8*": [107, 113, 147, 156, 169, 180, 181, 190, 200, 211, 233, 236, 310, 323, 351, 364, 464, 465], "ζ = 1/2": [108, 108, 164, 164, 172, 172, 193, 193, 199, 199, 240, 240, 303, 303, 354, 354, 474, 474]}, "(0, 0, ζ)": {"ζ = 0": [0, 0, 0, 140, 140, 142, 142, 189, 189, 191, 247, 270, 337, 341, 341, 417, 417, 482], "ζ = 1/8*": [23, 23, 38, 131, 131, 150, 150, 188, 188, 191, 236, 277, 337, 341, 341, 417, 417, 482], "ζ = 1/4*": [45, 45, 75, 120, 120, 156, 156, 187, 187, 188, 217, 286, 336, 341, 341, 417, 417, 482], "ζ = 3/8*": [64, 64, 109, 109, 110, 159, 159, 174, 186, 186, 204, 292, 337, 341, 341, 417, 417, 483], "ζ = 1/2": [74, 74, 102, 102, 136, 153, 160, 160, 186, 186, 201, 294, 337, 341, 341, 417, 417, 483]}}, "density_of_states": {"bin_width_cm-1": 25, "percent_of_modes": [0, 0, 1, 2, 10, 12, 12, 10, 8, 8, 1, 0, 2, 7, 8, 4, 4, 4, 5, 0]}, "mean_frequency_cm-1": 240, "mean_frequency_by_element_cm-1": {"Na": 153, "Li": 369, "S": 199}, "debye_temperature_of_the_mean_frequency_K": 461, "widest_gap_cm-1": 9, "branch_groups": [{"branches": 12, "range_cm-1": [0, 294], "kinetic_energy_percent": {"Na": 49, "S": 47}}, {"branches": 6, "range_cm-1": [303, 483], "kinetic_energy_percent": {"Li": 92}}], "zero_point_energy_meV_per_atom": 44.6, "vibrational_free_energy_meV_per_atom": {"50 K": 44, "100 K": 42, "200 K": 30, "298 K": 7, "600 K": -101, "1000 K": -303}, "vibrational_entropy_J_per_K_mol_atoms": {"50 K": 1.4, "100 K": 6.7, "200 K": 17.5, "298 K": 25.8, "600 K": 42.0, "1000 K": 54.5}, "isochoric_heat_capacity_J_per_K_mol_atoms": {"50 K": 4.0, "100 K": 11.6, "200 K": 19.2, "298 K": 22.0, "600 K": 24.1, "1000 K": 24.6}, "isochoric_specific_heat_at_298_K_J_per_g_K": 1.06, "mean_on_site_force_constant_N_per_m": {"Na": 35, "Li": 58, "S": 83}, "rms_displacement_along_one_axis_at_298_K_Å": {"Na": 0.136, "Li": 0.118, "S": 0.098}, "rms_displacement_along_one_axis_at_0_K_Å": {"Na": 0.073, "Li": 0.085, "S": 0.055}, "rms_displacement_by_axis_at_298_K_Å": {"Na": {"c": 0.123, "perpendicular to c": 0.141}, "Li": {"c": 0.122, "perpendicular to c": 0.116}, "S": {"c": 0.1, "perpendicular to c": 0.098}}}, "ground_state": {"method": "r²SCAN", "program": "dft", "energy_above_hull_meV_per_atom": 0, "magnetic_order": "none"}, "notes_on_the_results": {"notes": ["The zone's boundary is listed only where a wave doubles the cell. The softest mode there has 66% of its kinetic energy on S, 19% on Na and 15% on Li, and moves the atoms mostly perpendicular to c."]}, "run_times": {"this_property": ["r²SCAN single point, 20 runs: from 7 s (6 atoms, 128 k-points) to 19 s (12 atoms, 64 k-points) on 4 vCPUs (AMD EPYC), summing to 4.5 min.", "r²SCAN single point, 39 runs: from 6 s (24 atoms, 32 k-points) to 20 s (48 atoms, 16 k-points) on 16 vCPUs (AMD EPYC), summing to 8.4 min.", "r²SCAN DFPT permittivity and Born charges with their ground state (6 atoms, 96 k-points, further k-points of its own for the field's response): 13 s on 4 vCPUs (AMD EPYC).", "phonopy, phonon spectrum and thermal properties from given force constants (6 atoms): 2 s on 4 vCPUs (Intel Xeon).", "phonopy, phonon density of states from given force constants (6 atoms): 2 s on 4 vCPUs (Intel Xeon).", "phonopy, phonon dispersion from given force constants (6 atoms): 1 s on 4 vCPUs (Intel Xeon).", "Together these used 2.6 vCPU-hours."]}}